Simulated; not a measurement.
{"formula": "Ca2MnAlO5", "space_group": "Ima2", "property": "pair of antisites", "of": {"defect": "Al and Mn on each other's sites", "charge": 0}, "method": {"name": "r²SCAN+U (U = 1.7 eV on Mn) supercell, relaxed in a fixed cell", "program": "dft", "known_error": "It wasn't checked against measurement; in our tests larger cells changed it by up to 0.52 eV, and may change it by more where the two atoms aren't neighbours or leave their sites."}, "notes": ["Two nearby atoms of unlike elements, from among Al, Ca and Mn, were exchanged in a ferromagnetic supercell of 90 atoms that repeats every 11.2 Å, and all atoms were relaxed in the fixed cell.", "The remaining notes are on the crystal's structure and ground state.", "r²SCAN+U can choose the wrong magnetic order, or give one to a crystal that really has none."], "caution": "Some of these results are doubtful; see the notes after them.", "structure": {"cell": {"a": 14.712, "b": 5.544, "c": 5.279}, "sites": [["Ca", "8c", 0.111, 0.0291, 0], ["Mn", "4a", 0, 0, 0.4901], ["Al", "4b", 0.25, 0.5733, 0.0306], ["O", "4b", 0.25, 0.6441, 0.3641], ["O", "8c", 0.0135, 0.7465, 0.2417], ["O", "8c", 0.148, 0.0709, 0.4602]], "relaxed_in": "r²SCAN+U (U = 1.7 eV on Mn)", "starting_structure": "a measured one from the Crystallography Open Database"}, "values": {"energy_to_exchange_two_nearby_atoms_eV": 0.92}, "ground_state": {"method": "r²SCAN+U", "program": "dft", "energy_above_hull_meV_per_atom": 3, "magnetic_order": "ferromagnetic", "kind_of_order_is_decided_in_this_method": false}, "notes_on_the_results": {"notes": ["The cheapest pair is Al–Mn (3.71 Å), whose exchange takes 0.92 eV.", "The mean distance to the atoms that were nearest to each site goes from 1.77 to 1.98 Å with Mn on Al's site (4 O) and from 1.92 to 1.89 Å with Al on Mn's site (4 O).", "The exchanged atoms' moments: Mn +3.7 μB, against +3.4 on its own site. Each is counted in a sphere whose size follows the atom's shortest bond, so part of a change can come from that.", "With a U, electrons can settle in several states. Those beside the swap weren't fully searched, and no start moved an electron between atoms, so a lower state may have been missed.", "A learned potential (PET-OMat) gave DFT its first guess, and found no other low minimum by pushing the atoms around this pair, leaving aside any in which it goes back. Further pairs were relaxed only with that potential, which puts Ca–Mn (3.36 Å), Ca–Mn (3.15 Å), Ca–Mn (3.06 Å) and 4 more higher, though it can misrank them.", "The remaining notes are on the crystal's structure and ground state.", "The gap depends on the magnetic order: on the k-points of the final runs in r²SCAN+U, an order with opposed spins at +4.6 meV per Mn has a gap of about 1.3 eV, where the given order has none.", "The crystal comes out as a metal with its U, which suits insulators: a U favours moments, and an order of charges or orbitals that would open a gap can be missed."]}, "run_times": {"this_property": ["The learned potential PET-OMat, relaxations of a supercell with an antisite pair (90 atoms, 8 defect positions): 91 s on 16 vCPUs (AMD EPYC).", "r²SCAN+U relaxation in a fixed cell, 2 runs (90 atoms, 16 k-points, spin-polarised): 2.8 min (5 steps) and 3.3 min (6 steps) on 16 vCPUs (AMD EPYC).", "r²SCAN+U single point, 2 runs (spin-polarised): 74 s (18 atoms, 640 k-points) and 2.4 min (90 atoms, 16 k-points) on 16 vCPUs (AMD EPYC).", "r²SCAN+U single point (18 atoms, 80 k-points, spin-polarised): 40 s on 4 vCPUs (AMD EPYC).", "r²SCAN+U single point (90 atoms, 128 k-points, spin-polarised): 8.6 min on 32 vCPUs (AMD EPYC).", "Together these used 7.6 vCPU-hours.", "Its runs, timed or not, include those on the perfect crystal."]}}